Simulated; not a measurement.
{"series": "recombinative desorption, as the reaction changes (crystal: Si; face: (001)-2×1; cover of the other sites: none; site: neighbouring atoms of two dimers in one row; a guest atom: with one C atom just under the site)", "what_changes": "the reaction", "about": "These values are gathered from the members' own records, and the series may have further members that aren't given here. A pair of members is compared in the methods that have both. The methods disagree on it if two put it in opposite orders, each by more than any stated margin, and it's otherwise too close to tell if one is within that margin. Signs are counted likewise. A percentage is null where the mean size is within the margin. Agreement between methods doesn't show that they're right.", "quantities": [{"quantity": "the barrier from the lowest earlier minimum on the surface to the saddle, in eV", "methods_and_checks": ["Plane-wave PAW DFT on slabs in the DFT code, with no zero-point terms. A learned potential proposed the structures, r²SCAN+rVV10 converged them, and any other method is a single point on those. This sort of step missed our check against measurements. Against 6 measured barriers to the desorption of H₂ from Si, Ge and diamond, and of HCl and HBr from Ge, with zero-point terms added and the lowest of our mechanisms for each, r²SCAN+rVV10 was off by 0.33 eV on average (15% of their mean size), and too high in 4. On the same structures the error was 0.34 eV (15%) in HSE06-D3(BJ), 0.43 eV (19%) in rev-vdW-DF2, 0.49 eV (21%) in RPBE. Of 8 differences over 0.3 eV between those cases, r²SCAN+rVV10 had the right sign in 8, and was off by 0.63 eV (39%) on average. Most of the references rest on desorption peaks with an assumed prefactor, and are uncertain by about 15%. The largest misses, on diamond, are each for one mechanism. RPBE has no dispersion term, so can put a state that dispersion binds, as it does a large adsorbed molecule, far too high. The methods' agreement is therefore also counted without it."], "members": [{"member": "Cl* + H* → HCl(g), at neighbouring atoms of two dimers in one row (Si–Cl and Si–H)", "note": "Its own record lists a doubt. In one of its states a bare dimer is flat, and the methods disagree on what that costs.", "r²SCAN+rVV10": 2.84, "HSE06-D3(BJ)": 2.76, "rev-vdW-DF2": 2.41, "RPBE": 2.46}, {"member": "H* + H* → H₂(g), at neighbouring atoms of two dimers in one row (Si–H and Si–H)", "note": "Its own record lists a doubt. In one of its states a bare dimer is flat, and the methods disagree on what that costs.", "r²SCAN+rVV10": 2.69, "HSE06-D3(BJ)": 2.72, "rev-vdW-DF2": 2.48, "RPBE": 2.52}], "agreement": {"margin": 0.03, "all methods but RPBE": {"on_each_member's_sign": {"agree": 2, "disagree": 0}, "on_each_pair's_order": {"agree": 0, "disagree": 1}}, "all methods": {"on_each_member's_sign": {"agree": 2, "disagree": 0}, "on_each_pair's_order": {"agree": 0, "disagree": 1}}, "HSE06-D3(BJ) against r²SCAN+rVV10": {"on_each_member's_sign": {"agree": 2, "disagree": 0}, "on_each_pair's_order": {"agree": 1, "disagree": 0}, "mean_difference": -0.025, "mean_absolute_difference_as_percent_of_the_mean_size": 2.0, "mean_absolute_difference_in_changes_between_members_as_percent_of_their_mean_size": 73.3}, "rev-vdW-DF2 against r²SCAN+rVV10": {"on_each_member's_sign": {"agree": 2, "disagree": 0}, "on_each_pair's_order": {"agree": 0, "disagree": 1}, "mean_difference": -0.32, "mean_absolute_difference_as_percent_of_the_mean_size": 11.6, "mean_absolute_difference_in_changes_between_members_as_percent_of_their_mean_size": 146.7}, "RPBE against r²SCAN+rVV10": {"on_each_member's_sign": {"agree": 2, "disagree": 0}, "on_each_pair's_order": {"agree": 0, "disagree": 1}, "mean_difference": -0.275, "mean_absolute_difference_as_percent_of_the_mean_size": 9.9, "mean_absolute_difference_in_changes_between_members_as_percent_of_their_mean_size": 140.0}}}, {"quantity": "the largest rise on the whole way from the reactants to the products, any desorption included, in eV", "methods_and_checks": ["Plane-wave PAW DFT on slabs in the DFT code, with no zero-point terms. A learned potential proposed the structures, r²SCAN+rVV10 converged them, and any other method is a single point on those. This sort of step missed our check against measurements. Against 6 measured barriers to the desorption of H₂ from Si, Ge and diamond, and of HCl and HBr from Ge, with zero-point terms added and the lowest of our mechanisms for each, r²SCAN+rVV10 was off by 0.33 eV on average (15% of their mean size), and too high in 4. On the same structures the error was 0.34 eV (15%) in HSE06-D3(BJ), 0.43 eV (19%) in rev-vdW-DF2, 0.49 eV (21%) in RPBE. Of 8 differences over 0.3 eV between those cases, r²SCAN+rVV10 had the right sign in 8, and was off by 0.63 eV (39%) on average. Most of the references rest on desorption peaks with an assumed prefactor, and are uncertain by about 15%. The largest misses, on diamond, are each for one mechanism. RPBE has no dispersion term, so can put a state that dispersion binds, as it does a large adsorbed molecule, far too high. The methods' agreement is therefore also counted without it."], "members": [{"member": "Cl* + H* → HCl(g), at neighbouring atoms of two dimers in one row (Si–Cl and Si–H)", "note": "Its own record lists a doubt. In one of its states a bare dimer is flat, and the methods disagree on what that costs.", "r²SCAN+rVV10": 3.15, "HSE06-D3(BJ)": 3.12, "rev-vdW-DF2": 2.85, "RPBE": 2.55}, {"member": "H* + H* → H₂(g), at neighbouring atoms of two dimers in one row (Si–H and Si–H)", "note": "Its own record lists a doubt. In one of its states a bare dimer is flat, and the methods disagree on what that costs.", "r²SCAN+rVV10": 2.69, "HSE06-D3(BJ)": 2.72, "rev-vdW-DF2": 2.48, "RPBE": 2.52}], "agreement": {"margin": 0.03, "all methods but RPBE": {"on_each_member's_sign": {"agree": 2, "disagree": 0}, "on_each_pair's_order": {"agree": 1, "disagree": 0}}, "all methods": {"on_each_member's_sign": {"agree": 2, "disagree": 0}, "on_each_pair's_order": {"agree": 0, "disagree": 0, "too_close_to_tell": 1}}, "HSE06-D3(BJ) against r²SCAN+rVV10": {"on_each_member's_sign": {"agree": 2, "disagree": 0}, "on_each_pair's_order": {"agree": 1, "disagree": 0}, "mean_difference": 0.0, "mean_absolute_difference_as_percent_of_the_mean_size": 1.0, "mean_absolute_difference_in_changes_between_members_as_percent_of_their_mean_size": 13.0}, "rev-vdW-DF2 against r²SCAN+rVV10": {"on_each_member's_sign": {"agree": 2, "disagree": 0}, "on_each_pair's_order": {"agree": 1, "disagree": 0}, "mean_difference": -0.255, "mean_absolute_difference_as_percent_of_the_mean_size": 8.7, "mean_absolute_difference_in_changes_between_members_as_percent_of_their_mean_size": 19.6}, "RPBE against r²SCAN+rVV10": {"on_each_member's_sign": {"agree": 2, "disagree": 0}, "on_each_pair's_order": {"agree": 0, "disagree": 0, "too_close_to_tell": 1}, "mean_difference": -0.385, "mean_absolute_difference_as_percent_of_the_mean_size": 13.2, "mean_absolute_difference_in_changes_between_members_as_percent_of_their_mean_size": 93.5}}}, {"quantity": "the reaction energy, in eV", "methods_and_checks": ["Plane-wave PAW DFT on slabs in the DFT code, with no zero-point terms. A learned potential proposed the structures, r²SCAN+rVV10 converged them, and any other method is a single point on those. This sort of step missed our check against measurements. Against 6 measured barriers to the desorption of H₂ from Si, Ge and diamond, and of HCl and HBr from Ge, with zero-point terms added and the lowest of our mechanisms for each, r²SCAN+rVV10 was off by 0.33 eV on average (15% of their mean size), and too high in 4. On the same structures the error was 0.34 eV (15%) in HSE06-D3(BJ), 0.43 eV (19%) in rev-vdW-DF2, 0.49 eV (21%) in RPBE. Of 8 differences over 0.3 eV between those cases, r²SCAN+rVV10 had the right sign in 8, and was off by 0.63 eV (39%) on average. Most of the references rest on desorption peaks with an assumed prefactor, and are uncertain by about 15%. The largest misses, on diamond, are each for one mechanism. RPBE has no dispersion term, so can put a state that dispersion binds, as it does a large adsorbed molecule, far too high. The methods' agreement is therefore also counted without it."], "members": [{"member": "Cl* + H* → HCl(g), at neighbouring atoms of two dimers in one row (Si–Cl and Si–H)", "note": "Its own record lists a doubt. In one of its states a bare dimer is flat, and the methods disagree on what that costs.", "r²SCAN+rVV10": 3.15, "HSE06-D3(BJ)": 3.12, "rev-vdW-DF2": 2.85, "RPBE": 2.5}, {"member": "H* + H* → H₂(g), at neighbouring atoms of two dimers in one row (Si–H and Si–H)", "note": "Its own record lists a doubt. In one of its states a bare dimer is flat, and the methods disagree on what that costs.", "r²SCAN+rVV10": 2.24, "HSE06-D3(BJ)": 2.27, "rev-vdW-DF2": 2.07, "RPBE": 1.96}], "agreement": {"margin": 0.03, "all methods but RPBE": {"on_each_member's_sign": {"agree": 2, "disagree": 0}, "on_each_pair's_order": {"agree": 1, "disagree": 0}}, "all methods": {"on_each_member's_sign": {"agree": 2, "disagree": 0}, "on_each_pair's_order": {"agree": 1, "disagree": 0}}, "HSE06-D3(BJ) against r²SCAN+rVV10": {"on_each_member's_sign": {"agree": 2, "disagree": 0}, "on_each_pair's_order": {"agree": 1, "disagree": 0}, "mean_difference": 0.0, "mean_absolute_difference_as_percent_of_the_mean_size": 1.1, "mean_absolute_difference_in_changes_between_members_as_percent_of_their_mean_size": 6.6}, "rev-vdW-DF2 against r²SCAN+rVV10": {"on_each_member's_sign": {"agree": 2, "disagree": 0}, "on_each_pair's_order": {"agree": 1, "disagree": 0}, "mean_difference": -0.235, "mean_absolute_difference_as_percent_of_the_mean_size": 8.7, "mean_absolute_difference_in_changes_between_members_as_percent_of_their_mean_size": 14.3}, "RPBE against r²SCAN+rVV10": {"on_each_member's_sign": {"agree": 2, "disagree": 0}, "on_each_pair's_order": {"agree": 1, "disagree": 0}, "mean_difference": -0.465, "mean_absolute_difference_as_percent_of_the_mean_size": 17.3, "mean_absolute_difference_in_changes_between_members_as_percent_of_their_mean_size": 40.7}}}]}